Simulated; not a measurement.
{"material": "HfO2 with Ca on 3.12% of the cation sites and W on 3.12% of the cation sites, stress-free", "series": ["Fluorite oxides with 1 Ca on cation sites and 1 W on cation sites, in a cell of 32 formula units, stress-free: the host changes", "HfO2 with 1 X on cation sites and 1 W on cation sites, in a cell of 32 formula units, stress-free: the element X changes", "HfO2 with n Ca on cation sites and n W on cation sites, in a cell of 32 formula units, stress-free: the number n changes"], "method": "Plane-wave PAW DFT in our DFT code, with static nuclei, in a neutral periodic cell of 32 formula units, Hf30CaWO64. Structures were searched with the learned potential PET-MAD, which also proposed the steps, and relaxed on r²SCAN+rVV10's forces at the k-point (¼, ¼, ¼). Values in r²SCAN, PBEsol and LDA are each relaxed again in that functional, on its own lattice, and HSE06's are single points on the r²SCAN+rVV10 structures. Energies, gaps and charges are taken on four k-points that include Γ, after a search for lower electronic states, which also tries spin in the main method, and in the others if the gap is narrow. A gap is between the last filled and the first empty level there, a defect's included. The smooth cutoff is centred at 570 eV, or 510 eV in HSE06. The cell's edges are free and its angles held. The polar phase's long axis is a, its polar and spacer layers alternate along b, and its polar axis is c. Space groups are those of the pure oxides. The starting state was tested for a plateau by relaxing its atoms further, towards 0.001 eV/Å, and then its cell if they moved, and any fall of over 0.5 meV per formula unit was kept. The reversed states and any minimum on a route weren't tested so. The cations are in one fixed quasi-random arrangement. Coordinations are Hoppe's effective ones, with their weighted bond lengths. The dopants' and vacancies' sites aren't searched again in the reversed state, so it can differ in energy. Uniform reversal is a climbing elastic band on which the rows of anions along c are held in step, as is the ions' net shift along a and b. The atoms are otherwise free. A barrier is its top over the starting state. That top wasn't tested for a second unstable direction, so a lower way may lie beside it. The polarisation is half the charge that a reversal moves along c, by Berry phases. Those phases, and the images' and the reversed state's energies, are at (¼, ¼, ¼). The steepest slope is the field along c at which the band's own path would run downhill throughout. Nothing is relaxed in a field, so it only estimates the intrinsic coercive field. Real films switch by nuclei and moving walls, at lower fields. The free path holds no atoms, and its barrier depends on the cell's size. It was searched with PET-MAD, on which its way between the saddles rests. The other methods have only the saddle that is highest in the main one.", "known_errors": ["The checks against measurements give mean differences, for r²SCAN+rVV10 unless another method is named. Our marks were set beforehand. A value's is in brackets, and changes between compositions or stresses have to be within 50% of their size, with 80% going the right way.", "The polarisation by the tetragonal route, against spontaneous ones inferred from Y-doped HfO2 films: 12% off on 3 values (mark 20%). This met our marks.", "That polarisation, against √3 times the remanent one of (111) HfO2 films with Ce, Y or Zr: 2.1 times as large on 5 values (mark 20%); the changes are 46% off; 2 of 2 go the right way. This missed our marks. A remanent value counts only the part of a film that is polar and switches.", "The steepest slope of a uniform reversal's energy against its polarisation, on the route where it's least, against the coercive fields along c of (111) HfO2 films with Ce, Y or Zr: 7.7 times as large on 5 values (mark 50%). This missed our marks. Films switch by nuclei and moving walls.", "Barriers have no measured values. Other dopants weren't checked, nor the effects of vacancies or strain.", "VASP's r²SCAN+rVV10 differs by 4% on 22 barriers (of 74 meV per formula unit on average).", "In undoped crystals, on 24 barriers (of 106 meV per formula unit on average), the differences from the RPA are 5% for r²SCAN+rVV10, 7% for r²SCAN, 5% for PBEsol, 9% for LDA and 12% for HSE06.", "The free path is searched twice, the second time harder, and the lower sound one is kept. ", "Our DFT code warns that the Berry phases' mesh is coarse, but 2×2×4 k-points changed 15 polarisations by 0.3% at most.", "Another quasi-random arrangement of the dopants changed 48 uniform barriers by 11% on average, and 37 meV per formula unit at most."], "doubts": ["Some of these results are doubtful; see the notes after them."], "starting_state": {"r²SCAN+rVV10": {"a_b_c_A": [5.236, 5.022, 5.051], "volume_per_cation_site_A3": 33.21, "by_element": {"Ca": {"coordination": 6.8, "bond_A": 2.291, "bader_charge_e": 1.58}, "Hf": {"coordination": 6.7, "bond_A": 2.129, "bader_charge_e": 2.73}, "W": {"coordination": 6.3, "bond_A": 1.974, "bader_charge_e": 3.14}, "O": {"coordination": 3.3, "bond_A": 2.122, "bader_charge_e": -1.35}}, "mean_anion_shifts_from_fluorite_A": {"tetragonal_along_a": 0.353, "polar_along_c": 0.284, "antipolar_along_c": 0.285}}, "gap_eV": {"r²SCAN+rVV10": 2.78, "HSE06": 3.82}}, "uniform_reversal": {"by the tetragonal structure": {"motion": "The threefold oxygens go back through their fluorite sites, and the same layers end polar.", "barrier_meV_per_formula_unit": {"r²SCAN+rVV10": 68.1, "r²SCAN": 65.8, "PBEsol": 64.0, "LDA": 64.1, "HSE06": 59.9}, "polarisation_uC_per_cm2": {"r²SCAN+rVV10": 53.4, "r²SCAN": 51.1, "PBEsol": 53.7, "LDA": 56.5}, "steepest_slope_as_a_field_there_and_back_MV_per_cm": {"r²SCAN+rVV10": [15.5, 14.0], "r²SCAN": [12.6, 11.3], "PBEsol": [15.4, 13.1], "LDA": [16.5, 15.9]}, "reversed_state's_energy_meV_per_formula_unit": {"r²SCAN+rVV10": -3.5, "r²SCAN": -3.6, "PBEsol": -3.0, "LDA": -2.9}, "r²SCAN+rVV10": {"band": "It began as a straight one by the undistorted tetragonal structure, since a band by way of the relaxed tetragonal minimum was higher.", "anions'_mean_travel_against_the_cations_A": 0.569, "effective_charge_of_an_anion_over_that_travel_e": -1.95, "images": {"charge_switched_uC_per_cm2": [0.0, 7.3, 14.4, 21.9, 29.9, 37.9, 51.2, 52.4, 71.2, 82.8, 92.0, 99.7, 106.9], "energy_meV_per_formula_unit": [0.0, 8.5, 28.9, 51.6, 65.5, 68.0, 65.2, 64.6, 62.3, 48.7, 25.6, 4.8, -3.5], "largest_force_left_eV_per_A": 0.06}}, "top": {"r²SCAN+rVV10": {"a_b_c_A": [5.221, 5.059, 5.055], "volume_per_cation_site_A3": 33.38, "by_element": {"Ca": {"coordination": 7.4, "bond_A": 2.328, "bader_charge_e": 1.59}, "Hf": {"coordination": 6.3, "bond_A": 2.124, "bader_charge_e": 2.74}, "W": {"coordination": 4.9, "bond_A": 1.884, "bader_charge_e": 3.13}, "O": {"coordination": 3.1, "bond_A": 2.114, "bader_charge_e": -1.36}}, "mean_anion_shifts_from_fluorite_A": {"tetragonal_along_a": 0.296, "polar_along_c": 0.076, "antipolar_along_c": 0.079}}, "gap_eV": {"r²SCAN+rVV10": 3.18, "HSE06": 4.24}}}, "with the layers changing roles": {"motion": "The spacer layers turn polar as the polar ones turn into spacers. Halfway is the Pbcn structure, or the tetragonal one where the antipolar shift vanishes.", "barrier_meV_per_formula_unit": {"r²SCAN+rVV10": 75.2, "r²SCAN": 47.6, "PBEsol": 72.7, "LDA": 116.0, "HSE06": 34.5}, "HSE06_along_the_band": {"about": "The r²SCAN+rVV10 top is image 8, where the start is 0. HSE06 was run on each inner image whose r²SCAN+rVV10 energy over the start is positive and exceeds 80% of HSE06's at that top, and its highest counts as its top. Its own path wasn't relaxed.", "energy_by_image_meV_per_formula_unit": {"2": 20.9, "3": 28.0, "4": 20.8, "5": 2.0, "6": -13.6, "7": 5.6, "8": 29.6, "9": 34.5, "10": 23.5}}, "another_way": "In r²SCAN+rVV10 this band keeps an antipolar shift halfway, as the Pbcn structure does. A second band to the same state, begun by the tetragonal structure, has a barrier of 68.4 meV per formula unit. So this route's other values aren't for the lowest way to that state.", "polarisation_uC_per_cm2": {"r²SCAN+rVV10": 53.4, "r²SCAN": 51.1, "PBEsol": 53.7, "LDA": 56.4}, "steepest_slope_as_a_field_there_and_back_MV_per_cm": {"r²SCAN+rVV10": [12.7, 13.5], "r²SCAN": [18.2, 13.3], "PBEsol": [12.7, 12.8]}, "reversed_state's_energy_meV_per_formula_unit": {"r²SCAN+rVV10": 0.4, "r²SCAN": 0.5, "PBEsol": 0.4, "LDA": 0.2}, "no_field": "In LDA the band takes another way, or is too irregular for one.", "antipolar_shift_near_halfway_A": {"r²SCAN+rVV10": 0.4, "r²SCAN": 0.41, "PBEsol": 0.4, "LDA": 0.35}, "r²SCAN+rVV10": {"anions'_mean_travel_against_the_cations_A": 0.568, "effective_charge_of_an_anion_over_that_travel_e": -1.95, "images": {"charge_switched_uC_per_cm2": [0.0, 10.2, 21.1, 31.7, 40.4, 48.5, 53.3, 57.9, 66.1, 75.1, 85.6, 96.8, 106.9], "energy_meV_per_formula_unit": [0.0, 14.3, 42.9, 63.8, 69.4, 63.5, 56.5, 65.9, 75.3, 68.2, 44.6, 14.2, 0.4], "largest_force_left_eV_per_A": 0.04}}, "top": {"r²SCAN+rVV10": {"a_b_c_A": [5.522, 4.994, 5.127], "volume_per_cation_site_A3": 35.35, "by_element": {"Ca": {"coordination": 6.2, "bond_A": 2.286, "bader_charge_e": 1.59}, "Hf": {"coordination": 5.8, "bond_A": 2.085, "bader_charge_e": 2.73}, "W": {"coordination": 5.6, "bond_A": 1.907, "bader_charge_e": 3.17}, "O": {"coordination": 2.9, "bond_A": 2.078, "bader_charge_e": -1.36}}, "mean_anion_shifts_from_fluorite_A": {"tetragonal_along_a": 0.487, "polar_along_c": -0.077, "antipolar_along_c": 0.32}}, "gap_eV": {"r²SCAN+rVV10": 3.32, "HSE06": 4.37}}}, "across the cation planes": {"motion": "The threefold oxygens go on through a plane of cations, by the Pbcm structure. That moves charge the opposite way to the other two routes.", "barrier_meV_per_formula_unit": {"r²SCAN+rVV10": 162.6, "r²SCAN": 175.5, "PBEsol": 162.3, "LDA": 158.7, "HSE06": 191.7}, "polarisation_uC_per_cm2": {"r²SCAN+rVV10": 68.4, "r²SCAN": 70.0, "PBEsol": 68.3, "LDA": 67.7}, "steepest_slope_as_a_field_there_and_back_MV_per_cm": {"r²SCAN+rVV10": [18.7, 19.6], "r²SCAN": [19.7, 20.6], "PBEsol": [19.7, 21.5], "LDA": [19.8, 21.4]}, "reversed_state's_energy_meV_per_formula_unit": {"r²SCAN+rVV10": 0.5, "r²SCAN": 0.6, "PBEsol": 0.5, "LDA": 0.3}, "r²SCAN+rVV10": {"anions'_mean_travel_against_the_cations_A": 0.694, "effective_charge_of_an_anion_over_that_travel_e": -2.04, "images": {"charge_switched_uC_per_cm2": [0.0, 8.3, 19.4, 33.7, 50.9, 69.7, 88.8, 104.6, 117.8, 128.6, 136.8], "energy_meV_per_formula_unit": [0.0, 11.1, 47.3, 101.0, 146.1, 162.5, 145.7, 99.7, 46.8, 11.5, 0.5], "largest_force_left_eV_per_A": 0.06}}, "top": {"r²SCAN+rVV10": {"a_b_c_A": [5.251, 4.966, 4.977], "volume_per_cation_site_A3": 32.44, "by_element": {"Ca": {"coordination": 6.5, "bond_A": 2.298, "bader_charge_e": 1.58}, "Hf": {"coordination": 6.3, "bond_A": 2.118, "bader_charge_e": 2.72}, "W": {"coordination": 5.7, "bond_A": 1.93, "bader_charge_e": 3.12}, "O": {"coordination": 3.1, "bond_A": 2.101, "bader_charge_e": -1.35}}, "mean_anion_shifts_from_fluorite_A": {"tetragonal_along_a": 0.374, "polar_along_c": 0.628, "antipolar_along_c": 0.626}}, "gap_eV": {"r²SCAN+rVV10": 2.77, "HSE06": 3.8}}}}, "easiest_uniform_route": {"r²SCAN+rVV10": "by the tetragonal structure or with the layers changing roles (within 2 meV)", "r²SCAN": "with the layers changing roles", "note": "r²SCAN+rVV10 counts the second band with the layers changing roles. The other methods have only the first bands."}, "lowest_free_path_found": {"search": "PET-MAD relaxed 14 paths, towards 3 reversed states. The one that was kept, by its r²SCAN+rVV10 top, began as the route by the tetragonal structure, taken as a moving front. It has 1 high summit in PET-MAD, of which r²SCAN+rVV10 refined 1. No path began from the second, lower band with the layers changing roles, which might have led to a lower one.", "barrier_meV_per_formula_unit": {"PBEsol": 52.4}, "note": "Its rows of oxygen are in step at its top, as at a saddle of uniform reversal, though a single atom can lead the motion there. That top is lower than the bands above found.", "r²SCAN+rVV10": {"barrier_eV_per_cell": 1.77, "rows_of_oxygen_at_the_top": {"under a fifth of the way": 0, "on their way": 8, "over four fifths of the way": 0}}, "top": {"r²SCAN+rVV10": {"a_b_c_A": [5.184, 5.065, 5.054], "volume_per_cation_site_A3": 33.18, "by_element": {"Ca": {"coordination": 7.7, "bond_A": 2.344, "bader_charge_e": 1.59}, "Hf": {"coordination": 6.6, "bond_A": 2.134, "bader_charge_e": 2.74}, "W": {"coordination": 4.2, "bond_A": 1.826, "bader_charge_e": 3.08}, "O": {"coordination": 3.2, "bond_A": 2.12, "bader_charge_e": -1.36}}, "mean_anion_shifts_from_fluorite_A": {"tetragonal_along_a": 0.263, "polar_along_c": -0.004, "antipolar_along_c": -0.018}}, "gap_eV": {"r²SCAN+rVV10": 3.22, "HSE06": 4.28}}}, "changes": {"from": "HfO2, stress-free", "the barrier to uniform reversal by the tetragonal structure, in meV per formula unit": {"r²SCAN+rVV10": -17.5, "r²SCAN": -18.8, "PBEsol": -15.8, "LDA": -14.8, "HSE06": -20.3, "methods_agree_on_the_sign": "yes"}, "the barrier to uniform reversal with the layers changing roles, in meV per formula unit": {"r²SCAN+rVV10": -17.6, "r²SCAN": -17.9, "PBEsol": -17.6, "LDA": -18.6, "HSE06": -17.5, "methods_agree_on_the_sign": "yes"}, "the barrier to uniform reversal across the cation planes, in meV per formula unit": {"r²SCAN+rVV10": -5.1, "r²SCAN": -6.5, "PBEsol": -8.2, "LDA": -7.5, "HSE06": -8.4, "methods_agree_on_the_sign": "yes"}, "the barrier on the lowest free path found, in meV per formula unit": {"methods_agree_on_the_sign": "yes among these, but there is no value in LDA", "note": "The two paths lead to different reversed states, by different routes, which the methods can rank differently. The two paths differ in kind, as only one has its rows in step at its top."}, "the polarisation that reverses by the tetragonal structure, in μC/cm²": {"r²SCAN+rVV10": -0.5, "r²SCAN": -1.1, "PBEsol": -0.7, "LDA": -0.4, "methods_agree_on_the_sign": "yes"}, "the polarisation that reverses across the cation planes, in μC/cm²": {"r²SCAN+rVV10": 0.2, "r²SCAN": 0.7, "PBEsol": 0.6, "LDA": 0.3, "methods_agree_on_the_sign": "too close to tell"}}, "r²SCAN+rVV10_structure_at_the_top_by_the_tetragonal_structure": {"cell_A": [[10.442, 0.0, 0.0], [0.0, 10.118, 0.0], [0.0, 0.0, 10.109]], "fractional_positions": {"Ca": "0.0036 0.0011 0.0153", "Hf": "0.0089 0.0014 0.5156; 0.9871 0.2457 0.2607; 0.0011 0.2476 0.7661; 0.9995 0.5033 0.0090; 0.0008 0.5019 0.5185; 0.9898 0.7509 0.2605; 0.9977 0.7520 0.7691; 0.2373 0.0104 0.2586; 0.2468 0.9976 0.7659; 0.2559 0.2416 0.0023; 0.2600 0.2415 0.5143; 0.2466 0.5009 0.7636; 0.2610 0.7583 0.0176; 0.2522 0.7514 0.5165; 0.5029 0.0047 0.0162; 0.5067 0.9934 0.5134; 0.5032 0.2436 0.2701; 0.4994 0.2462 0.7639; 0.5037 0.5100 0.0106; 0.5045 0.4912 0.5166; 0.5055 0.7523 0.2610; 0.4946 0.7465 0.7602; 0.7444 0.0077 0.2586; 0.7487 0.9973 0.7699; 0.7565 0.2450 0.0082; 0.7632 0.2453 0.5185; 0.7364 0.5019 0.2637; 0.7449 0.5023 0.7634; 0.7588 0.7513 0.0112; 0.7597 0.7517 0.5173", "W": "0.2296 0.5041 0.2625", "O": "0.1438 0.1484 0.1448; 0.1024 0.1392 0.3912; 0.1558 0.1177 0.6344; 0.1215 0.1404 0.8819; 0.0741 0.4050 0.1705; 0.1683 0.3913 0.3943; 0.1000 0.3732 0.6417; 0.1556 0.3900 0.9061; 0.1566 0.6251 0.1439; 0.0934 0.6285 0.3858; 0.1499 0.6214 0.6370; 0.1011 0.6325 0.8933; 0.1108 0.8716 0.1637; 0.1668 0.8966 0.4131; 0.0994 0.8746 0.6513; 0.1580 0.8772 0.8972; 0.3928 0.1417 0.1359; 0.3558 0.1057 0.3916; 0.4044 0.1217 0.6372; 0.3607 0.1132 0.8887; 0.3171 0.3909 0.1582; 0.4119 0.3504 0.4104; 0.3471 0.3664 0.6538; 0.4067 0.3627 0.9073; 0.4005 0.6351 0.1378; 0.3302 0.5992 0.3826; 0.3989 0.6186 0.6360; 0.3515 0.6180 0.8911; 0.3540 0.8881 0.1477; 0.4131 0.8428 0.4124; 0.3482 0.8663 0.6524; 0.4076 0.8628 0.9033; 0.6405 0.1358 0.1379; 0.6046 0.1191 0.3875; 0.6541 0.1247 0.6390; 0.6051 0.1339 0.8907; 0.5726 0.3940 0.1588; 0.6591 0.3718 0.3989; 0.5993 0.3781 0.6511; 0.6555 0.3893 0.9045; 0.6488 0.6351 0.1394; 0.5882 0.6171 0.3859; 0.6491 0.6269 0.6382; 0.6035 0.6365 0.8897; 0.5970 0.8912 0.1554; 0.6597 0.8761 0.3993; 0.5986 0.8782 0.6539; 0.6519 0.8912 0.9101; 0.8806 0.1278 0.1444; 0.8540 0.1131 0.3937; 0.9080 0.1303 0.6356; 0.8538 0.1268 0.8797; 0.8310 0.3708 0.1505; 0.9124 0.3615 0.4076; 0.8489 0.3758 0.6513; 0.9080 0.3633 0.9038; 0.8993 0.6254 0.1343; 0.8426 0.6161 0.3901; 0.9006 0.6283 0.6391; 0.8518 0.6137 0.8905; 0.8434 0.8653 0.1580; 0.9152 0.8590 0.4085; 0.8494 0.8787 0.6451; 0.8906 0.8608 0.8915"}}, "notes_on_the_results": {"doubts": ["The free path reaches the same state as the route by the tetragonal structure over a lower top whose rows are also in step, so that band's barrier may be only an upper bound. The rest of the free path needn't be uniform, though.", "In LDA the band with the layers changing roles turns sharply at its highest image, which thus wasn't climbing when the band ended. So that barrier is only that image's height, and may be no saddle's.", "In LDA no saddle was found near the free path's top, so it has no value there."]}, "run_times": ["tighter r²SCAN+rVV10 relaxations of the phases in our DFT code, 14 runs (96 atoms): 61 to 112 s each on 8 vCPUs (AMD EPYC 9755, Intel Xeon 6975P-C).", "one route's r²SCAN+rVV10 relaxations and elastic bands in our DFT code, with starts and steps from PET-MAD, 5 runs (96 atoms): 740 to 1,327 s each on 8 vCPUs (AMD EPYC 9755).", "a search for paths with PET-MAD, and its r²SCAN+rVV10 saddles in our DFT code, 2 runs (96 atoms): 1,291 to 2,213 s each on 16 vCPUs (AMD EPYC 9755, Intel Xeon Platinum 8259CL).", "r²SCAN+rVV10 single points in our DFT code, with a search for lower electronic states and Bader charges (96 atoms): 2,331 s on 8 vCPUs (AMD EPYC 9755).", "the phases, bands and saddle relaxed again in r²SCAN, in our DFT code, with steps from PET-MAD (96 atoms): 2,816 s on 8 vCPUs (AMD EPYC 9755).", "tighter r²SCAN relaxations of the phases in our DFT code (96 atoms): 276 s on 8 vCPUs (AMD EPYC 9755).", "r²SCAN single points in our DFT code, with a search for lower electronic states (96 atoms): 1,051 s on 8 vCPUs (AMD EPYC 9755).", "the phases, bands and saddle relaxed again in PBEsol, in our DFT code, with steps from PET-MAD (96 atoms): 1,536 s on 8 vCPUs (AMD EPYC 9755).", "tighter PBEsol relaxations of the phases in our DFT code (96 atoms): 351 s on 8 vCPUs (AMD EPYC 9755).", "PBEsol single points in our DFT code, with a search for lower electronic states (96 atoms): 308 s on 8 vCPUs (AMD EPYC 9755).", "the phases, bands and saddle relaxed again in LDA, in our DFT code, with steps from PET-MAD (96 atoms): 2,527 s on 8 vCPUs (AMD EPYC 9755).", "tighter LDA relaxations of the phases in our DFT code (96 atoms): 233 s on 8 vCPUs (AMD EPYC 9755).", "LDA single points in our DFT code, with a search for lower electronic states (96 atoms): 194 s on 8 vCPUs (AMD EPYC 9755).", "HSE06 single points in our DFT code, with a search for lower electronic states, 2 runs (96 atoms): 82 to 97 s each on one H100.", "r²SCAN+rVV10 single points in our DFT code, with a search for lower electronic states and Berry phases (96 atoms): 3,048 s on 8 vCPUs (AMD EPYC 9755).", "r²SCAN single points in our DFT code, with a search for lower electronic states and Berry phases (96 atoms): 3,389 s on 8 vCPUs (AMD EPYC 9755).", "PBEsol single points in our DFT code, with a search for lower electronic states and Berry phases (96 atoms): 838 s on 8 vCPUs (AMD EPYC 9755).", "LDA single points in our DFT code, with a search for lower electronic states and Berry phases (96 atoms): 759 s on 8 vCPUs (AMD EPYC 9755).", "r²SCAN+rVV10 single points in our DFT code, with a search for lower electronic states, 3 runs (96 atoms): 261 to 385 s each on 8 vCPUs (AMD EPYC 9755)."]}